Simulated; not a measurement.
{"formula": "Sr3Rh2O7", "space_group": "Ccce", "property": "plasma frequency and Fermi velocity", "method": {"name": "r²SCAN", "program": "The DFT code and BoltzTraP2 26.3.1", "known_error": "In our tests on 28 metals, its plasma frequencies missed the measured ones by 13% in the median and were mostly too high, most of all in the magnets Fe and FeSn, at 1.7 and 2.6 times the measured."}, "notes": ["BoltzTraP2 interpolated the bands from 15978 irreducible k-points. The sums over the Fermi surface are at 300 K, without spin–orbit coupling. The plasma frequency is Drude's, unscreened. All electrons are taken to have one mean free path λ, which isn't calculated. Correlations that make electrons heavier are left out.", "These are the figures of the magnetic order that is given, and can change much with that order.", "The remaining notes are on the crystal's structure and ground state.", "Without a U, r²SCAN can turn an insulating oxide or halide with moments into a metal.", "r²SCAN can give a metal moments that are too large, or that the real one lacks, and can choose the wrong order."], "caution": "The crystal's structure or ground state is in some doubt; see the notes after the results.", "structure": {"origin_choice": 2, "cell": {"a": 5.483, "b": 20.869, "c": 5.483}, "sites": [["Sr", "4a", 0, 0.25, 0.25], ["Sr", "8f", 0, 0.0635, 0.25], ["Rh", "8f", 0, 0.6528, 0.25], ["O", "4b", 0, 0.25, 0.75], ["O", "8f", 0, 0.5562, 0.25], ["O", "16i", 0.1962, 0.1536, 0.0537]], "relaxed_in": "r²SCAN", "starting_structure": "a calculated one from the Materials Project"}, "values": {"plasma_frequency_eV": 1.37, "rms_fermi_velocity_1e5_m_per_s": 1.61, "resistivity_times_mean_free_path_1e-16_ohm_m2": 47.4, "lowest_plasma_frequency_eV": 0.27, "highest_plasma_frequency_eV": 1.67, "resistivity_times_mean_free_path_along_best_axis_1e-16_ohm_m2": 32.1, "resistivity_times_mean_free_path_along_worst_axis_1e-16_ohm_m2": 638, "spin_polarisation_of_current_percent": -100}, "ground_state": {"method": "r²SCAN", "program": "dft", "energy_above_hull_meV_per_atom": 10, "magnetic_order": "ferromagnetic", "kind_of_order_is_decided_in_this_method": false}, "notes_on_the_results": {"notes": ["The plasma frequency is 1.67 eV along a, 1.66 along c and 0.27 along b, with a root mean square of 1.37.", "The resistivity times λ is 32.1 × 10⁻¹⁶ Ω m² along a, 32.7 along c and 638 along b, with a harmonic mean of 47.4.", "The mean plasma frequency is 0.01 eV for the majority spin and 1.37 eV for the minority spin, which add in squares. In these sums the two spins have 0.00 and 0.36 states per eV and atom. With one relaxation time, the current's spin polarisation is 100%, in favour of the minority spin.", "The remaining notes are on the crystal's structure and ground state.", "The magnetic order is undecided, since the lowest states are too close to rank with confidence.", "The ground state leaves out spin–orbit coupling, which is strong on Rh, and can change or remove the moments, and with them the order and any gap."]}, "run_times": {"this_property": ["r²SCAN single point with band energies, 67 runs (24 atoms, 320 k-points, spin-polarised): from 34 s (bands at 335 k-points) to 2.9 min (bands at 432 k-points) on 16 vCPUs, summing to 98 min.", "BoltzTraP2, band interpolation and Boltzmann transport, 5 runs (24 atoms): from 3 s (16 bands, 56 irreducible k-points) to 29 s (18 bands, 2,070 irreducible k-points) on 4 vCPUs (AMD EPYC), summing to 48 s.", "BoltzTraP2, band interpolation and Boltzmann transport, 2 runs (24 atoms, 18 bands): 1.9 min (5,775 irreducible k-points) and 17 min (15,978 irreducible k-points) on 32 vCPUs.", "Together these used 36 vCPU-hours."]}}